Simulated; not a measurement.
{"material": "amorphous C₅₁Si₄₉ at 2.547 g/cm³", "family": "covalent amorphous films", "design": {"base": "Si", "second": "C", "second_percent": 51, "third": null, "third_percent": 0, "fourth": null, "fourth_percent": 0, "packing": 98}, "nominal_atomic_percent": {"C": 51.0, "Si": 49.0}, "method": "One cell of this glass, which learned potentials quenched from the melt and DFT then relaxed. One cell's values scatter about the glass's. Springs hindered gas molecules from forming while it was hot, and where there is Si they also hinder any O from bonding to C or H. The density is an input. So fast a quench leaves far more dangling bonds than a real film has, and the composition may really crystallise or unmix. VASP then calculated the cells in r²SCAN+rVV10 at one k-point, without spin. A cell counts as relaxed if no force is over 0.15 eV/Å. A learned potential proposes how the ions follow a strain or a field, and directions in which it slides are pinned. That can leave one cell's modulus a fifth too high. The moduli are Voigt's averages, an upper bound. Neighbours are counted within 0.4 Å of the sum of their covalent radii but not across four-membered rings, and their means are over the atoms other than hydrogen. The mean bond length averages each kind of bond's median, and leaves out bonds to hydrogen. The formation energy is from the elements' crystals and molecules, whose runs had their own cutoff and k-meshes, with no correction. The electrons' responses are plain r²SCAN's. The spectrum is of independent electrons on a finer mesh, with the empty bands raised by HSE06's shift. The index is at 633 nm, from ε∞ in a finite field, with that spectrum's dispersion. A defect's absorption can pull a cell's index below √ε∞.", "check_against_measurements": {"summary": "Against measurements on deposited films, at their measured densities, this method's mean error, and its root-mean-square error in a change, were: Young's modulus 15% high and 31% (9 cases, and 4 with no value); index 31% high and 76% (10 cases, and 7 with no value); dielectric constant κ 4% low and 23% (13 cases, and 1 with no value). Over amorphous materials of all sorts, they were 1% high and 2% for 50 bond lengths, and 1% high and 13% for 53 coordination numbers. The index did no better than predicting no change. No formation energy or thermal conductivity was compared.", "properties": {"Young's modulus": {"bar": "missed, with an error in a change of 31%, against a bar of 22% and 143% for predicting no change", "least_change_taken_as_resolved": "37%"}, "dielectric constant κ": {"bar": "missed, with an error in a change of 23%, against a bar of 15% and 40% for predicting no change", "least_change_taken_as_resolved": "27%"}, "mean bond length": {"bar": "missed, with an error in a change of 2.7% among films, against a bar of 2% and 22% for predicting no change", "least_change_taken_as_resolved": "4%"}, "mean coordination number": {"bar": "missed, with an error in a change of 13% (15% among films), against a bar of 10% and 69% for predicting no change", "least_change_taken_as_resolved": "17%"}}, "failed": {"refractive index": "an error in a change of 76%, against a bar of 3.5% and 18% for predicting no change"}}, "atoms_in_the_cell": {"C": 51, "Si": 49}, "density_g_per_cm3": 2.547, "youngs_modulus_gpa": 229.423, "mean_coordination": 3.82, "mean_bond_length_angstrom": 1.925, "formation_energy_ev_per_atom": 0.257, "pressure_gpa": -13.81, "bulk_modulus_gpa": 108.098, "shear_modulus_gpa": 100.073, "failures": [], "structure_from_the_learned_potential": {"cubic_cell_side_angstrom": 10.904, "positions_angstrom": {"C": [[7.443, 5.027, 8.121], [9.299, 4.394, 3.61], [6.572, 0.577, 10.294], [7.132, 1.378, 0.481], [7.71, 9.077, 3.658], [7.127, 6.052, 4.875], [5.273, 2.809, 8.342], [1.189, 4.313, 5.036], [1.205, 10.182, 7.01], [9.736, 0.04, 5.437], [4.506, 2.329, 5.671], [5.942, 8.078, 10.271], [10.139, 8.262, 7.674], [10.847, 6.881, 1.717], [10.625, 9.746, 2.706], [6.543, 3.825, 10.648], [1.905, 1.027, 4.455], [9.495, 3.569, 0.977], [0.907, 1.845, 10.178], [6.867, 0.498, 6.86], [2.308, 10.783, 1.499], [5.953, 8.166, 6.859], [4.743, 5.516, 1.257], [0.66, 9.369, 10.383], [8.947, 8.616, 10.854], [3.237, 3.776, 3.273], [4.865, 9.818, 1.515], [4.781, 6.004, 8.923], [7.675, 3.019, 5.93], [3.302, 10.146, 9.523], [7.714, 6.344, 8.104], [2.862, 7.571, 0.378], [3.727, 6.331, 5.783], [0.32, 2.098, 7.069], [2.523, 6.547, 3.033], [7.716, 6.118, 1.345], [8.74, 2.483, 8.881], [5.031, 7.845, 3.84], [10.053, 7.063, 4.599], [1.795, 4.38, 0.578], [9.521, 10.843, 8.595], [2.452, 4.029, 8.005], [2.21, 7.395, 8.255], [6.427, 3.566, 2.999], [8.314, 1.214, 3.407], [10.056, 4.928, 6.862], [4.027, 10.092, 5.843], [4.838, 1.226, 3.164], [0.431, 2.159, 2.523], [3.882, 2.396, 0.322], [2.206, 8.029, 3.395]], "Si": [[8.248, 1.248, 5.408], [0.835, 3.832, 6.875], [1.029, 0.338, 2.783], [5.764, 9.879, 6.511], [9.095, 10.354, 3.644], [9.36, 5.429, 1.848], [6.707, 1.67, 2.493], [6.084, 2.214, 6.696], [10.061, 10.038, 7.031], [0.396, 2.976, 0.813], [7.812, 0.743, 8.62], [3.044, 9.006, 1.742], [1.638, 2.845, 3.839], [8.614, 3.773, 7.425], [10.472, 1.628, 8.698], [1.057, 8.393, 7.374], [3.797, 0.767, 4.802], [7.572, 4.319, 4.394], [3.489, 8.286, 4.915], [1.735, 0.044, 10.591], [0.668, 0.759, 5.888], [6.052, 9.076, 2.925], [5.428, 2.341, 10.195], [4.516, 6.759, 10.683], [2.694, 5.281, 4.427], [4.783, 2.968, 3.847], [6.428, 4.764, 1.392], [9.911, 9.243, 9.471], [7.57, 7.582, 0.296], [5.895, 4.491, 8.971], [3.265, 5.972, 7.745], [8.199, 2.931, 10.662], [3.976, 0.736, 1.604], [0.256, 7.983, 3.363], [5.257, 9.883, 10.554], [3.611, 2.531, 7.404], [10.375, 5.194, 4.932], [2.966, 10.792, 7.639], [2.253, 8.474, 9.762], [2.257, 3.24, 9.935], [10.462, 8.647, 0.954], [4.313, 6.584, 2.681], [6.138, 7.356, 8.474], [9.539, 2.711, 2.769], [5.604, 6.912, 5.462], [8.251, 7.367, 4.312], [1.657, 6.236, 1.255], [9.375, 6.661, 7.208], [3.462, 3.975, 1.392]]}}, "structure_relaxed_by_dft": {"cubic_cell_side_angstrom": 10.904, "positions_angstrom": {"C": [[7.441, 5.006, 8.093], [9.303, 4.393, 3.61], [6.621, 0.513, 10.281], [7.101, 1.363, 0.424], [7.719, 9.069, 3.685], [7.114, 6.041, 4.875], [5.276, 2.769, 8.372], [1.184, 4.3, 5.045], [1.232, 10.165, 6.977], [9.749, 0.029, 5.405], [4.501, 2.341, 5.681], [5.938, 8.084, 10.272], [10.153, 8.271, 7.671], [10.838, 6.897, 1.732], [10.634, 9.741, 2.685], [6.545, 3.813, 10.668], [1.914, 1.029, 4.456], [9.485, 3.565, 0.974], [0.898, 1.856, 10.172], [6.88, 0.478, 6.855], [2.298, 10.807, 1.497], [5.975, 8.146, 6.856], [4.729, 5.518, 1.258], [0.671, 9.38, 10.39], [8.959, 8.615, 10.821], [3.22, 3.785, 3.267], [4.847, 9.85, 1.524], [4.793, 5.985, 8.933], [7.676, 2.999, 5.907], [3.322, 10.157, 9.537], [7.73, 6.333, 8.139], [2.877, 7.577, 0.408], [3.711, 6.32, 5.791], [0.312, 2.098, 7.066], [2.502, 6.537, 3.045], [7.711, 6.117, 1.316], [8.745, 2.491, 8.867], [5.02, 7.842, 3.813], [10.062, 7.063, 4.633], [1.779, 4.396, 0.574], [9.548, 10.845, 8.582], [2.453, 4.03, 8.026], [2.215, 7.4, 8.279], [6.412, 3.575, 3.001], [8.31, 1.207, 3.384], [10.058, 4.926, 6.866], [4.038, 10.088, 5.829], [4.841, 1.237, 3.178], [0.427, 2.166, 2.528], [3.859, 2.409, 0.331], [2.204, 8.056, 3.398]], "Si": [[8.255, 1.231, 5.397], [0.832, 3.829, 6.887], [1.019, 0.349, 2.792], [5.79, 9.854, 6.494], [9.108, 10.341, 3.627], [9.356, 5.431, 1.855], [6.683, 1.691, 2.534], [6.093, 2.189, 6.7], [10.07, 10.028, 7.011], [0.39, 2.977, 0.821], [7.856, 0.746, 8.588], [3.03, 9.046, 1.738], [1.637, 2.843, 3.845], [8.614, 3.763, 7.397], [10.47, 1.628, 8.691], [1.069, 8.388, 7.371], [3.799, 0.764, 4.8], [7.575, 4.313, 4.395], [3.482, 8.312, 4.891], [1.725, 0.063, 10.591], [0.667, 0.77, 5.879], [6.066, 9.083, 2.933], [5.415, 2.375, 10.229], [4.525, 6.765, 10.68], [2.672, 5.284, 4.443], [4.757, 2.986, 3.854], [6.423, 4.772, 1.397], [9.941, 9.244, 9.452], [7.571, 7.585, 0.273], [5.92, 4.489, 8.982], [3.263, 5.966, 7.762], [8.205, 2.945, 10.632], [3.966, 0.744, 1.615], [0.248, 7.979, 3.362], [5.226, 9.865, 10.541], [3.608, 2.543, 7.409], [10.372, 5.182, 4.945], [2.99, 10.783, 7.626], [2.263, 8.484, 9.782], [2.241, 3.25, 9.934], [10.46, 8.658, 0.938], [4.29, 6.571, 2.68], [6.155, 7.334, 8.48], [9.533, 2.715, 2.766], [5.587, 6.908, 5.454], [8.251, 7.371, 4.37], [1.645, 6.251, 1.264], [9.368, 6.663, 7.237], [3.439, 3.99, 1.397]]}}, "run_times": ["melt and quenches on learned NEPs in LAMMPS, and an anneal on PET-MAD-S 1.6, 6 runs (100 atoms): 5,727 to 6,623 s each on 4 vCPUs (AMD EPYC).", "r²SCAN+rVV10 relaxation in VASP, 5 runs (100 atoms): 322 to 830 s each on 16 vCPUs (AMD EPYC, Intel Xeon).", "a step, with no result, 4 runs: 62 to 97 s each on 16 vCPUs (AMD EPYC).", "r²SCAN+rVV10 elastic constants in VASP, 5 runs (100 atoms): 620 to 1,004 s each on 16 vCPUs (AMD EPYC).", "HSE06 levels in VASP, 4 runs (100 atoms): 109 to 595 s each on 16 vCPUs (AMD EPYC, Intel Xeon).", "r²SCAN optical spectrum in VASP, 4 runs (100 atoms): 508 to 1,098 s each on 16 vCPUs (AMD EPYC)."]}